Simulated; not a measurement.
{"formula": "BiCu3S4", "space_group": "Pmn2_1", "property": "band gap", "method": {"name": "HSE06, without phonons or spin–orbit coupling", "program": "dft", "known_error": "In our tests HSE06 closed several narrow gaps, of up to 0.3 eV, and an optical one of 0.75 eV. A zero can also be false where the real crystal has a lower symmetry."}, "notes": ["The calculation keeps the crystal's symmetry, so it could miss a gap that needs orbitals or charges to order, or atoms to pair."], "values": {"band_gap_eV": 0.0, "band_gap_with_spin_orbit_eV": null}, "structure": {"cell": {"a": 7.644, "b": 6.555, "c": 6.437}, "sites": [["Bi", "2a", 0, 0.1666, 0], ["Cu", "2a", 0, 0.8214, 0.4973], ["Cu", "4b", 0.2491, 0.3328, 0.4927], ["S", "2a", 0, 0.1569, 0.4238], ["S", "2a", 0, 0.7917, 0.8474], ["S", "4b", 0.2228, 0.6477, 0.3432]], "relaxed_in": "r²SCAN", "starting_structure": "a calculated one from the Alexandria database"}, "ground_state": {"method": "r²SCAN", "program": "dft", "energy_above_hull_meV_per_atom": 39, "band_gap_eV": 0.0, "band_gap_with_spin_orbit_eV": 0.0, "magnetic_order": "none"}, "notes_on_the_results": {"notes": ["HSE06 with spin–orbit coupling wasn't run, since so plain a metal would have no gap with it either."]}, "run_times": {"this_property": ["HSE06 single point with band energies (16 atoms, 54 k-points, bands at 12 k-points): 7.1 min on 16 vCPUs (AMD EPYC).", "HSE06 single point (16 atoms, 54 k-points): 3.0 min on 16 vCPUs (AMD EPYC).", "Together these used 2.7 vCPU-hours."]}}